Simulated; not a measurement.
{"formula": "Mn3In2Br8", "space_group": "C2/m", "property": "relaxed structure and formation energy", "method": {"name": "r²SCAN+U+rVV10 (U = 1.7 eV on Mn)", "program": "dft", "known_error": "On oxides and halides with a U in our tests, it missed measured formation enthalpies by 0.03 eV per atom and volumes by 2% on average. Its competing phases and elements may have used any of our builds. Put on one zero, their energies agreed within 0.13 meV per atom in nine of ten, but about one magnetic run in fifty ended in another state."}, "notes": ["A learned potential took the relaxation's first steps, and DFT finished it. No distortion of lower symmetry was looked for, except any that an order of spins or orbitals brings, so the crystal may be unstable against one.", "The hull is built from a list of measured and predicted phases of these elements, in the same method. Most of those were relaxed by a learned potential and then loosely by DFT, which in a few left the potential's cell as it was.", "The energies of the metals with a U, and of O₂, F₂ and Cl₂, each have a shift that is fitted to measured formation enthalpies.", "A label such as Mn1 counts that element's sites, in the structure's order.", "The formation energy is relative to Mn's fitted energy, fcc In and solid Br₂.", "Our list of phases has no other structure of this formula, so none was compared.", "Its gap is called direct or indirect in the zone of the magnetic cell, which is twice as large as the crystal's primitive cell and folds its bands.", "In our tests on five chlorides and bromides, the gap in r²SCAN with a U was up to 1.5 eV too narrow.", "r²SCAN+U+rVV10 can choose the wrong magnetic order, or give one to a crystal that really has none."], "values": {"formation_energy_eV_per_atom": -1.053, "energy_above_hull_meV_per_atom": 48, "band_gap_eV": 3.14, "gap_is_direct": false, "least_direct_gap_eV": 3.24, "density_g_per_cm3": 4.21, "volume_Å3_per_atom": 31.34, "magnetic_order": "antiferromagnetic", "kind_of_order_is_decided_in_this_method": true, "net_moment_μB_per_formula_unit": 0.0, "dimensions_of_bonding": 3, "is_polar": false, "nearest_neighbours_Å": {"Mn–Br": 2.65, "In–Br": 3.16}, "neighbours": {"Mn1": "6 Br (4 at 2.66 and 2 at 2.73 Å) [MnBr₆ octahedron, angles 86 to 94°]", "Mn2": "6 Br (2 at 2.65, 2 at 2.69 and 2 at 2.78 Å) [MnBr₆ octahedron, angles 85 to 96°]", "In": "6 Br at 3.16 to 3.36 Å [InBr₆ trigonal prism]", "Br1": "3 Mn (1 at 2.73 and 2 at 2.78 Å) and 1 In at 3.35 Å", "Br2": "2 Mn at 2.65 Å (91° apart) and 1 In at 3.16 Å", "Br3": "2 Mn at 2.66 and 2.69 Å (96° apart) and 2 In at 3.18 and 3.36 Å"}, "shortest_distances_of_other_pairs_Å": {"Mn–Mn": 3.78}, "lowest_mixture_of_other_formulas": [{"formula": "MnInBr3", "space_group": "Pnma", "share_of_atoms": 0.769, "formation_energy_eV_per_atom": -1.054, "structure_is_from": "the Materials Project"}, {"formula": "MnBr2", "space_group": "P-3m1", "share_of_atoms": 0.231, "formation_energy_eV_per_atom": -1.259, "structure_is_from": "the Materials Project"}], "energy_above_that_mixture_meV_per_atom": 48}, "structure": {"cell": {"a": 15.837, "b": 7.842, "c": 6.859, "beta": 106.95}, "sites": [["Mn", "2a", 0, 0, 0], ["Mn", "4h", 0, 0.2591, 0.5], ["In", "4i", 0.2641, 0, 0.8361], ["Br", "4i", 0.0996, 0, 0.3981], ["Br", "4i", 0.3918, 0, 0.5569], ["Br", "8j", 0.0967, 0.24, 0.8924]], "relaxed_in": "r²SCAN+U+rVV10 (U = 1.7 eV on Mn)", "before_relaxation": {"source": "a calculated one from the Alexandria database", "space_group": "C2/m", "cell": {"a": 16.007, "b": 8.009, "c": 6.939, "beta": 107.42}, "sites": [["Mn", "2a", 0, 0, 0], ["Mn", "4h", 0, 0.2589, 0.5], ["In", "4i", 0.2668, 0, 0.8344], ["Br", "4i", 0.0973, 0, 0.3978], ["Br", "4i", 0.3952, 0, 0.5539], ["Br", "8j", 0.0968, 0.2333, 0.8906]]}}, "notes_on_the_results": {"notes": ["Through its 6 Br, Mn1 shares edges with 4 Mn and 2 In, and corners with 6 In. Through its 6 Br, Mn2 shares edges with 4 Mn and 2 In, and corners with 4 In. Through its 6 Br, In shares edges with 3 Mn and 2 In, and corners with 7 Mn.", "Occupations of the d shells' natural orbitals, out of 1 for each spin, with U = 1.7 eV on Mn: Mn1, majority 1.00 × 4, 0.99 and minority 0.11, 0.10, 0.03, 0.02 × 2; Mn2, majority 1.00 × 5 and minority 0.10 × 2, 0.03, 0.02 × 2."]}, "run_times": {"relaxation_and_ground_state": ["The learned potential PET-OMat, first guess at the structure, which DFT may not use (13 atoms): 7 s on 4 vCPUs (AMD EPYC).", "r²SCAN+U+rVV10 single point, 5 runs (13 atoms, spin-polarised): from 12 s (24 k-points, light settings) to 23 s (24 k-points) on 4 vCPUs (Intel Xeon), summing to 88 s.", "r²SCAN+U+rVV10 single point, 11 runs (spin-polarised, light settings): from 4 s (13 atoms, 36 k-points) to 13 s (26 atoms, 24 k-points) on 16 vCPUs, summing to 95 s.", "r²SCAN+U+rVV10 relaxation, 5 runs (spin-polarised): from 13 s (13 atoms, 120 k-points, 2 steps) to 69 s (26 atoms, 64 k-points, 3 steps) on 16 vCPUs (Intel Xeon), summing to 3.0 min.", "r²SCAN+U+rVV10 single point with band energies, 3 runs (26 atoms, 64 k-points, spin-polarised): from 49 s (bands at 30 k-points) to 99 s (bands at 75 k-points) on 16 vCPUs (Intel Xeon), summing to 4.0 min.", "Together these used 2.4 vCPU-hours."]}}